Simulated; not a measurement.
{"formula": "K2Cl3F6", "space_group": "P-1", "property": "relaxed structure and formation energy", "method": {"name": "r²SCAN", "program": "dft", "known_error": "On oxides and halides in our tests, it missed measured formation enthalpies by 0.07 eV per atom and volumes by 1% on average. Its competing phases and elements may have used any of our builds. Put on one zero, their energies agreed within 0.13 meV per atom in nine of ten, but about one magnetic run in fifty ended in another state."}, "notes": ["The hull is built from a list of measured and predicted phases of these elements, in the same method. Most of those were relaxed by a learned potential and then loosely by DFT, which in a few left the potential's cell as it was.", "A label such as Cl1 counts that element's sites, in the structure's order.", "The formation energy is relative to bcc K, Cl₂ molecules and F₂ molecules.", "Its gap is called direct or indirect in the zone of the magnetic cell, which is 4 times as large as the crystal's primitive cell and folds its bands.", "r²SCAN can choose the wrong magnetic order, or give one to a crystal that really has none."], "caution": "Some of these results are doubtful; see the notes after them.", "structure": {"cell": {"a": 4.589, "b": 6.974, "c": 7.365, "alpha": 67.42, "beta": 83.79, "gamma": 78.69}, "sites": [["K", "2i", 0.2951, 0.4795, 0.7995], ["Cl", "1a", 0, 0, 0], ["Cl", "2i", 0.342, 0.0098, 0.3309], ["F", "2i", 0.1727, 0.7277, 0.0347], ["F", "2i", 0.2659, 0.2985, 0.2259], ["F", "2i", 0.4143, 0.7249, 0.4289]], "relaxed_in": "r²SCAN", "before_relaxation": {"source": "a calculated one from the Alexandria database", "space_group": "C2/c", "cell": {"a": 11.731, "b": 7.508, "c": 13.82, "beta": 108.77}, "sites": [["K", "8f", 0.0814, 0.2453, 0.016], ["Cl", "4e", 0, 0.037, 0.25], ["Cl", "8f", 0.1383, 0.4186, 0.7541], ["F", "8f", 0.0303, 0.036, 0.39], ["F", "8f", 0.0842, 0.4508, 0.615], ["F", "8f", 0.1954, 0.3853, 0.8931]]}}, "values": {"formation_energy_eV_per_atom": -1.484, "energy_above_hull_meV_per_atom": 27, "cohesive_energy_eV_per_atom": 2.47, "band_gap_eV": 0.36, "gap_is_direct": false, "least_direct_gap_eV": 0.39, "density_g_per_cm3": 2.32, "volume_Å3_per_atom": 19.39, "magnetic_order": "antiferromagnetic", "kind_of_order_is_decided_in_this_method": false, "net_moment_μB_per_formula_unit": 0.0, "dimensions_of_bonding": 3, "is_polar": false, "nearest_neighbours_Å": {"Cl–F": 1.81, "K–F": 2.67}, "neighbours": {"K": "8 F at 2.67 to 2.90 Å [distorted KF₈ cube]", "Cl1": "2 F at 1.84 Å (180° apart)", "Cl2": "2 F at 1.81 and 1.83 Å (179° apart)", "F1": "1 Cl at 1.84 Å and 3 K (1 at 2.73, 1 at 2.74 and 1 at 2.83 Å)", "F2": "1 Cl at 1.83 Å and 3 K (2 at 2.72 and 1 at 2.90 Å)", "F3": "1 Cl at 1.81 Å and 2 K at 2.67 and 2.69 Å"}, "shortest_distances_of_other_pairs_Å": {"K–K": 3.79}, "lowest_mixture_of_other_formulas": [{"formula": "KClF4", "space_group": "I4/mcm", "share_of_atoms": 0.545, "formation_energy_eV_per_atom": -1.546, "structure_is_by_analogy": true}, {"formula": "KClF2", "space_group": "R-3m", "share_of_atoms": 0.364, "formation_energy_eV_per_atom": -1.81, "structure_is_from": "OQMD"}, {"formula": "Cl2", "space_group": "Cmce", "share_of_atoms": 0.091, "formation_energy_eV_per_atom": -0.108, "structure_is_from": "the Materials Project"}], "energy_above_that_mixture_meV_per_atom": 27}, "notes_on_the_results": {"notes": ["DFT reaches this structure both by itself and after a learned potential has taken the relaxation's first steps. No distortion of lower symmetry was looked for, except any that an order of spins or orbitals brings, so the crystal may be unstable against one.", "The crystal's relaxation began in space group C2/c with 22 atoms in the primitive cell, and didn't keep that symmetry.", "Another structure of this formula, one from Alexandria in space group C2/c, lies 27 meV per atom above the crystal.", "The magnetic order is undecided, since the lowest states are too close to rank with confidence.", "In r²SCAN, a gap as narrow as this crystal's is often half the real one, or less."]}, "run_times": {"relaxation_and_ground_state": ["The learned potential PET-MAD, first guess at the structure, which DFT may not use (22 atoms): 12 s on 4 vCPUs (Intel Xeon).", "r²SCAN single point, 30 runs (spin-polarised): from 7 s (22 atoms, 30 k-points, light settings) to 2.1 min (44 atoms, 98 k-points) on 16 vCPUs, summing to 11 min.", "r²SCAN single point (22 atoms, 30 k-points, light settings): 17 s on 4 vCPUs (Intel Xeon).", "r²SCAN relaxation, 13 runs (spin-polarised): from 10 s (22 atoms, 24 k-points, 2 steps) to 8.3 min (44 atoms, 56 k-points, 10 steps) on 16 vCPUs, summing to 28 min.", "r²SCAN single point with band energies, 2 runs (44 atoms, 60 k-points, spin-polarised): 3.0 min (bands at 100 k-points) and 4.0 min (bands at 90 k-points) on 16 vCPUs (Intel Xeon).", "Together these used 12 vCPU-hours."]}}